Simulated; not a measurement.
{"formula": "LiIr", "space_group": "P-6m2", "property": "Bader charges", "method": {"name": "r²SCAN, with Bader's analysis of the density", "program": "our DFT code", "known_error": "In our tests on over 100 crystals, our DFT code's and VASP's mean charges of an element differed by 0.01 e in the median, and by about 0.3 e at most, in perchlorates, where our DFT code's match a calculation with all the electrons."}, "notes": ["A Bader charge is not an oxidation state: in a salt it's usually smaller, and in an alloy it also counts how the atoms share the space.", "Our own script averages the atoms' charges, and gives any maximum of the density on a bond between two like atoms of a non-metal or metalloid to those atoms.", "Electrons between the atoms, as in an electride, count as an atom's unless the density has a maximum there.", "The values leave out spin–orbit coupling."], "structure": {"cell": {"a": 2.648, "c": 4.365}, "sites": [["Li", "1a", 0, 0, 0], ["Ir", "1d", "1/3", "2/3", 0.5]], "relaxed_in": "r²SCAN", "starting_structure": "a measured one from the Crystallography Open Database"}, "values": {"mean_charges_e": {"Li": 0.85, "Ir": -0.85}, "mean_basin_volumes_Å3": {"Li": 3.2, "Ir": 23.3}}, "ground_state": {"method": "r²SCAN", "program": "our DFT code", "energy_above_hull_meV_per_atom": 24, "magnetic_order": "none"}, "run_times": {"this_property": ["Our DFT code, r²SCAN single point with Bader charges (2 atoms, 9,375 k-points): 6 s on 4 vCPUs (AMD EPYC)."]}}